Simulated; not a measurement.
{"formula": "LaTa3O9", "space_group": "C2/m", "property": "point defect", "of": {"defect": "Mg on La's site"}, "method": {"name": "r²SCAN supercell at one k-point, searched from several starting structures in PBEsol, corrected for its size, and set against HSE06's band edges", "program": "VASP 6.6.1, with our DFT code for the band edges and the permittivity, and pydefect 0.10.1 for the correction", "known_error": "Twenty-four acceptors' levels were 0.26 eV from measured ones on average, and mostly too deep; formation energies were 0.5 eV off for Schottky and Frenkel pairs, nearly all in halides, and a like calculation of neutral oxygen vacancies was 0.8 eV off."}, "notes": ["Charges from +1 to −1 were calculated, in a supercell of 78 atoms whose images lie 9.7 Å apart. There, at one mean-value k-point, away from Γ, VASP relaxed nine defect structures with PBEsol, and then, with r²SCAN, the best at each charge that the defect held. A relaxation stops, often at its first step in the second functional, once it is predicted to gain under 4 meV more in the first or 8 meV in the second, and that gain is counted. One that runs out of steps may have up to 50 meV left. The size correction (after Kumagai and Oba) uses a static permittivity of 58 to 131 by axis.", "This Mg has no valence electron left to give once the defect's charge is −1, so at +1 the further holes are on the host's atoms. Only the nearest neighbours are listed, so longer bonds may be left out. In such a compound of Ta, HSE06's gap may be too wide as well as too narrow, and the levels' depths err with it. The edges' error also passes into the formation energies of charged states, and of those with a shallow or localised carrier.", "The remaining notes are on the crystal's structure and ground state.", "The gap in r²SCAN is typically 20 to 30% too narrow, by our tests."], "caution": "Some of these results are doubtful; see the notes after them.", "structure": {"cell": {"a": 16.651, "b": 5.541, "c": 9.689, "beta": 125.02}, "sites": [["La", "4i", 0.1681, 0, 0.0008], ["Ta", "4i", 0.0846, 0, 0.2518], ["Ta", "4i", 0.2473, 0, 0.734], ["Ta", "4i", 0.424, 0, 0.26], ["O", "2a", 0, 0, 0], ["O", "2d", 0, 0.5, 0.5], ["O", "4i", 0.1656, 0, 0.4963], ["O", "4i", 0.3248, 0, 0.0004], ["O", "8j", 0.0091, 0.2406, 0.7673], ["O", "8j", 0.165, 0.2412, 0.233], ["O", "8j", 0.1734, 0.2495, 0.7703]], "relaxed_in": "r²SCAN", "starting_structure": "a calculated one from the Materials Project"}, "values": {"host_band_gap_eV": 3.79, "stable_charges": [1, -1], "further_charges_may_be_stable": true, "transition_levels": [{"charges": "+1/-1", "above_valence_band_eV": 0.77, "below_conduction_band_eV": 3.03}], "formation_energy_with_fermi_level_at_valence_band_top_eV": {"+1": 2.23, "-1": 3.76}, "formation_energy_with_fermi_level_in_mid_gap_eV": 1.86, "growth_for_these_energies": {"favours_the_defect": "most", "chemical_potentials_from_elements_at_0_K_eV": {"Mg": -5.24, "La": -8.54}, "in_equilibrium_with": ["the phases into which the crystal would decompose, in its place", "O₂ gas at 1000 K and 1 bar", "solid LaTa₇O₁₉ from the Materials Project", "solid LaTaO₄ from the Materials Project", "solid MgTa₂O₆ from the Materials Project"]}}, "ground_state": {"method": "r²SCAN", "program": "our DFT code", "energy_above_hull_meV_per_atom": 16, "magnetic_order": "none"}, "notes_on_the_results": {"notes": ["Aligned by the mean electrostatic potential, HSE06's valence-band top lies 0.70 eV below r²SCAN's, and its conduction-band bottom 0.26 eV above r²SCAN's, whose gap is 2.83 eV with the supercell's settings. These values leave out spin–orbit coupling, which narrows the ground state's gap by 0.05 eV. Unless it is said below, a deep level stays put while those edges move, so its depth changes by that edge's shift.", "The level (+1/−1) takes more than one electron at once, but there the charge 0 lies 0.02 eV higher with its hole self-trapped (and its self-interaction taken out), so near that a negative U isn't shown.", "At a charge of −1, it has 5 O at 2.10 to 2.13 Å, where La had 12 O at 2.61 to 2.79 Å (of which 7 O are now 3.09 to 3.68 Å away), and lies 0.8 Å off the site. At a charge of +1, it has 6 O at 2.08 to 2.78 Å, where La had 12 O at 2.61 to 2.79 Å (of which 6 O are now 3.02 to 3.48 Å away), and lies 0.8 Å off the site, and one O atom has moved 1.3 Å towards the defect's site, and two O have formed a bond of 1.52 Å.", "These energies put the crystal 8 meV per atom above its competing phases of other formulas, which is within the functional's error, so it is taken as level with them, which narrows the chemical potentials' range or fixes them.", "The following capture's numbers are only for information, and aren't settled, since one of its two states is never stable. At a charge of 0 the defect can capture an electron from the conduction-band bottom, which frees 3.05 eV. The atoms then move, by 4.2 amu^½ Å in mass-weighted distance, and give 1.27 eV to phonons, so the emission peaks at 1.78 eV. Of that relaxation, 0.34 eV is the correction for the cell's size, mostly for the ions' polarisation beyond it. The motion and its forces are only those within the cell. By the forces that set off that motion, the phonons' mean energy is 56 meV, and so the Huang–Rhys factor is 23. That makes the band 0.63 eV wide at half its height in the cold, and 0.71 eV at 300 K. The two states' parabolas cross 0.62 eV up, which is the classical barrier to capture without light. Any error in HSE06's gap passes into these energies. This capture is at the level (0/−1), 0.74 eV above the valence-band top and 3.05 eV below the conduction-band bottom. That isn't among the levels above, since the state at a charge of 0 misses being stable by 0.02 eV where it comes nearest. In that state the hole traps itself. 71% of its orbital is on one O. The O's 2 bonds to Ta, of 1.96 Å, lengthen by 0.16 Å, and its bond to La, of 2.66 Å, shortens by 0.02 Å.", "With the Fermi level at the valence-band top, the formation energy is 3.02 eV at a charge of 0. By these runs that charge is never stable.", "O₂ is taken as no richer than at 1000 K and 1 bar, and all else is at 0 K. With the Fermi level less than 0.03 eV below the conduction-band bottom its energy is below zero, so it would form until it had pushed the Fermi level back.", "The remaining notes are on the crystal's structure and ground state.", "The crystal lies 16 meV per atom above another structure of this formula, one built by analogy with a form of PrTa₃O₉, in space group P2_1/m.", "Another structure of this formula, a measured one (COD 1540895) in space group Pnma, lies 12 meV per atom below the crystal."]}, "run_times": {"this_property": ["Our DFT code, r²SCAN single point (26 atoms, 36 k-points): 16 s on 4 vCPUs (AMD EPYC).", "Our DFT code, HSE06 single point with band energies (26 atoms, 36 k-points, bands at 4 k-points): 4.8 min on 16 vCPUs (AMD EPYC).", "Our DFT code, r²SCAN single point with band energies (26 atoms, 72 k-points, bands at 4 k-points): 10 s on 16 vCPUs (AMD EPYC).", "Our DFT code, r²SCAN DFPT Γ-point phonons, permittivity and Born charges with their ground state (26 atoms, 36 k-points, further k-points of its own for the field's response): 1.9 min on 16 vCPUs (AMD EPYC).", "Our DFT code, r²SCAN DFPT Γ-point phonons with their ground state (26 atoms, 108 k-points): 2.4 min on 16 vCPUs (AMD EPYC).", "pydefect, finite-size charge corrections, 18 runs: 2 to 4 s each on 4 vCPUs (AMD EPYC), summing to 43 s.", "Its runs, timed or not, include those on the perfect crystal, and any on an element, but not those behind its hull of competing phases."]}}